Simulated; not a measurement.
{"material": "amorphous SiO₂/largely crystalline HfO₂ with an oxide layer of 75% Ga and 25% Te", "family": "dipole layers between amorphous silica and largely crystalline hafnia", "design": {"dopant": "Te", "codopant": "Ga", "share": 75}, "added_cations_1e14_per_cm2": {"Ga": 5.44, "Te": 1.81}, "method": "Learned potentials made this structure. NEP89 quenched the two films, and PET-MAD relaxed them, and then, with every mass set to 25 u, melted the middle of the stack at 5000 K, held it at 3200 K for 4.5 ps, cooled it to 1400 K in 9 ps and then to 100 K, and relaxed it. r²SCAN at 500 eV (PAW, Γ point, dipole correction) then relaxed it for up to 12 steps, towards 0.12 eV/Å. Atoms tagged 0 stayed where the potentials put them, and those tagged 2 moved as one body. The undoped stacks' and crystalline oxides' values were calculated beforehand in the DFT code, with the same PAW files. A threshold shift is the vacuum step of a blank, which is the same stack with a layer of HfO₂, less this stack's.", "check_against_measurements": "This method missed its check: for six elements, differences between mean shifts were 0.32 V off, where 0.25 was allowed and predicting no change gives 0.44. That supports a large change's direction, and not its size. The other quantities are unchecked. No measured shift was compared for Ga. No measured shift was compared for Te.", "limits": "There is no silicon channel, gate metal or fixed charge, and the layer was put at the interface by hand. The potentials have no explicit long-range electrostatics. PET-MAD's energies favour large dipoles more than r²SCAN's do, so it probably exaggerates differences between layers. The slab's free faces can set its gap. The melt's height is fixed by an assumed volume for each oxide, which the added thickness mostly repeats.", "note": "This is one small glass. Its step scatters from glass to glass by 0.6 to 1.2 V, depending on the layer, so only the mean of many is a prediction. A state's shares are as the DFT code divides it among the atoms, and another division would give other shares.", "zero_of_the_shifts": "The blank only adds HfO₂ to HfO₂, which should shift nothing, yet its vacuum step lies 0.26 ± 0.05 V from that of the stack with no layer, for an unknown cause. So the zero of these shifts is unsure by about that much, and those from the blank were mostly more negative than the measured ones. This layer's mean shift is negative from the blank and positive from the stack with no layer, so the calculation doesn't show which way it moves a threshold.", "threshold_shift_of_all_cells_V": {"mean": -0.071, "standard_error": 0.067, "cells": 128, "mean_from_the_stack_with_no_layer": 0.193}, "r2SCAN": {"vacuum_step_hafnia_less_silica_eV": -1.671, "slab_gap_eV": 3.571, "highest_filled_state_shares": {"O": 0.85, "Si": 0.01, "Hf": 0.02, "Te": 0.11, "Ga": 0.01}, "lowest_empty_state_shares": {"O": 0.48, "Si": 0.01, "Hf": 0.07, "Te": 0.38, "Ga": 0.06}, "threshold_shift_V": 0.306, "largest_force_left_eV_per_angstrom": 0.238, "dopants": {"Ga": {"effective_coordination_number": 4.27, "oxygen_bond_angstrom": 1.891, "share_of_its_oxygens_on_Si": 0.27, "share_of_its_oxygens_on_Hf": 0.68}, "Te": {"effective_coordination_number": 3.5, "oxygen_bond_angstrom": 1.955, "share_of_its_oxygens_on_Si": 0.43, "share_of_its_oxygens_on_Hf": 0.29}}, "Si_O_Si_bridges": 43, "oxygens_on_one_Si": 10, "O_O_bonds": 0}, "structure_from_the_learned_potentials": {"cell_angstrom": [10.5, 10.5, 29.0], "elements": "O O O O O Si Si O Si Si Si Si O O O O O O Si O O O Si O Si Si O Si Si O O O O O O Si O O O O Si O O O O Si Si Si O O O Si Si Si O O O O O O O Si O O O Si O O Si Si O O Hf O O O Hf Hf O O O O Hf O O Hf O O Hf O Hf O O O Hf O O O O O Hf Hf O O O O O O O Hf O O O O O O O Hf Hf Hf Hf O O O O O Hf O O Hf Hf O O Hf Hf O O Hf Hf O Hf Hf O O Te O Te O O O Ga Ga Ga O O Ga O O O O O O Ga Ga O", "tags": "000111011101001011000011101100111010001100010100101011000010011110001111122112112121112111222211122221122222211211121122211122222212112112111221111111111111111111111", "positions_angstrom": [[0.65, 7.372, 8.643], [7.923, 1.244, 8.872], [8.606, 9.774, 5.859], [0.417, 3.383, 12.645], [3.02, 0.209, 10.971], [7.665, 7.094, 10.029], [7.054, 9.508, 6.302], [6.443, 7.845, 10.824], [8.153, 2.854, 9.29], [5.757, 8.391, 12.225], [3.577, 5.791, 7.234], [7.001, 4.384, 13.805], [9.646, 9.429, 8.167], [1.666, 3.479, 5.307], [8.955, 8.066, 10.144], [0.365, 2.667, 7.405], [0.102, 6.219, 12.242], [2.741, 6.168, 11.132], [6.63, 6.561, 7.037], [2.725, 1.775, 6.929], [2.504, 6.864, 6.635], [7.392, 6.573, 8.482], [0.412, 2.988, 11.083], [0.669, 1.378, 11.143], [5.545, 3.433, 11.213], [6.426, 0.661, 8.609], [5.407, 0.393, 9.786], [9.02, 5.864, 12.325], [10.016, 9.482, 6.599], [9.395, 3.806, 5.534], [9.495, 3.132, 10.205], [8.149, 5.831, 10.951], [5.222, 9.915, 12.114], [0.58, 0.2, 6.416], [9.295, 1.492, 13.999], [1.262, 1.297, 7.418], [8.175, 3.65, 7.847], [7.003, 2.709, 5.608], [6.811, 3.227, 10.184], [4.318, 4.174, 10.46], [0.353, 3.848, 6.258], [1.536, 0.612, 8.847], [5.041, 6.431, 7.326], [4.945, 2.002, 11.732], [3.737, 4.37, 6.488], [2.986, 6.898, 12.543], [5.783, 1.675, 5.917], [3.136, 2.977, 5.923], [5.988, 4.276, 12.53], [4.432, 2.27, 5.19], [3.696, 9.838, 16.082], [7.929, 3.869, 6.261], [2.871, 4.876, 10.176], [1.511, 0.237, 10.398], [6.676, 9.743, 7.875], [6.801, 7.912, 6.132], [5.627, 1.62, 7.552], [6.175, 0.134, 5.476], [4.513, 7.444, 12.595], [0.434, 5.36, 6.875], [0.163, 8.031, 6.182], [10.281, 8.542, 9.362], [0.712, 9.324, 10.436], [4.27, 4.565, 15.612], [1.928, 8.108, 12.86], [0.928, 6.899, 7.088], [2.892, 5.455, 8.665], [7.207, 5.324, 6.15], [4.591, 0.533, 11.155], [2.879, 5.3, 15.25], [1.627, 3.817, 10.341], [2.825, 5.792, 13.706], [10.41, 2.346, 18.347], [1.485, 0.048, 21.797], [10.229, 8.153, 23.807], [6.666, 6.465, 20.15], [6.716, 7.77, 18.4], [3.232, 1.465, 22.28], [6.66, 5.746, 14.732], [10.424, 1.146, 20.062], [6.734, 0.095, 23.752], [8.519, 6.883, 18.256], [10.23, 6.713, 22.284], [4.824, 0.809, 18.15], [6.214, 7.897, 16.153], [8.535, 5.448, 19.682], [4.981, 7.828, 21.993], [7.554, 0.002, 15.03], [1.556, 10.1, 19.654], [3.198, 9.123, 20.27], [4.982, 9.301, 23.382], [8.492, 5.299, 21.798], [3.231, 0.096, 23.753], [8.478, 7.825, 21.996], [0.492, 2.862, 14.579], [3.152, 1.14, 20.139], [8.474, 1.615, 18.499], [6.728, 8.154, 23.81], [4.981, 2.579, 21.99], [6.733, 5.344, 23.752], [4.982, 4.051, 23.381], [1.311, 5.332, 19.408], [0.906, 9.05, 15.912], [10.234, 5.344, 23.757], [3.232, 5.346, 23.755], [3.232, 8.155, 23.808], [8.492, 0.048, 21.798], [1.484, 5.298, 21.798], [10.234, 0.093, 23.755], [10.383, 7.965, 17.407], [9.914, 4.081, 19.17], [8.482, 2.576, 21.995], [3.233, 5.914, 19.877], [10.007, 9.309, 19.002], [1.754, 3.426, 18.687], [1.481, 7.826, 21.997], [0.853, 6.27, 17.763], [5.785, 10.141, 16.591], [3.23, 6.716, 22.282], [6.729, 6.715, 22.284], [1.482, 9.301, 23.383], [1.538, 4.408, 15.412], [7.024, 4.056, 19.289], [7.381, 9.679, 17.771], [4.986, 0.052, 21.797], [10.233, 2.904, 23.805], [8.482, 9.3, 23.382], [6.73, 2.905, 23.806], [1.484, 2.576, 21.993], [1.484, 4.05, 23.382], [8.382, 10.396, 19.596], [3.234, 2.904, 23.807], [6.725, 9.077, 20.027], [5.079, 5.129, 19.607], [6.731, 1.466, 22.282], [10.272, 6.437, 20.239], [6.598, 1.556, 16.661], [8.485, 4.05, 23.382], [4.844, 10.047, 19.82], [6.586, 1.156, 20.163], [6.433, 2.282, 18.531], [10.233, 1.463, 22.281], [4.983, 5.301, 21.796], [4.607, 3.338, 18.78], [0.244, 7.609, 13.831], [7.039, 3.095, 14.699], [8.419, 10.415, 13.321], [1.817, 8.66, 18.215], [10.07, 9.414, 13.389], [9.755, 2.537, 16.326], [8.095, 1.892, 15.56], [7.568, 7.469, 14.853], [5.268, 6.07, 16.058], [1.708, 1.452, 14.943], [5.555, 6.058, 17.893], [3.141, 2.186, 18.624], [3.319, 6.755, 16.11], [4.837, 8.726, 18.117], [8.518, 4.594, 13.202], [6.774, 8.561, 13.477], [9.143, 7.726, 15.79], [8.718, 7.13, 13.329], [1.938, 0.059, 16.054], [3.235, 8.3, 17.133], [1.704, 0.936, 17.872]]}, "structure_after_r2SCAN": {"cell_angstrom": [10.5, 10.5, 29.0], "elements": "O O O O O Si Si O Si Si Si Si O O O O O O Si O O O Si O Si Si O Si Si O O O O O O Si O O O O Si O O O O Si Si Si O O O Si Si Si O O O O O O O Si O O O Si O O Si Si O O Hf O O O Hf Hf O O O O Hf O O Hf O O Hf O Hf O O O Hf O O O O O Hf Hf O O O O O O O Hf O O O O O O O Hf Hf Hf Hf O O O O O Hf O O Hf Hf O O Hf Hf O O Hf Hf O Hf Hf O O Te O Te O O O Ga Ga Ga O O Ga O O O O O O Ga Ga O", "tags": "000111011101001011000011101100111010001100010100101011000010011110001111122112112121112111222211122221122222211211121122211122222212112112111221111111111111111111111", "positions_angstrom": [[0.65, 7.372, 8.643], [7.923, 1.244, 8.872], [8.606, 9.774, 5.859], [0.393, 3.316, 12.572], [2.965, 0.167, 10.937], [7.624, 7.05, 10.031], [7.054, 9.508, 6.302], [6.428, 7.773, 10.882], [8.105, 2.848, 9.273], [5.59, 8.206, 12.241], [3.577, 5.791, 7.234], [7.012, 4.11, 13.712], [9.646, 9.429, 8.167], [1.666, 3.479, 5.307], [8.922, 8.018, 10.138], [0.365, 2.667, 7.405], [-0.035, 6.169, 12.132], [2.532, 6.036, 11.047], [6.63, 6.561, 7.037], [2.725, 1.775, 6.929], [2.504, 6.864, 6.635], [7.392, 6.573, 8.482], [0.349, 2.92, 11.019], [0.578, 1.306, 11.101], [5.467, 3.3, 11.159], [6.426, 0.661, 8.609], [5.422, 0.325, 9.788], [8.893, 5.806, 12.244], [10.016, 9.482, 6.599], [9.395, 3.806, 5.534], [9.423, 3.111, 10.198], [8.069, 5.716, 10.85], [5.035, 9.714, 12.063], [0.58, 0.2, 6.416], [9.24, 1.259, 13.421], [1.262, 1.297, 7.418], [8.175, 3.65, 7.847], [7.003, 2.709, 5.608], [6.71, 3.16, 10.099], [4.219, 4.057, 10.464], [0.353, 3.848, 6.258], [1.536, 0.612, 8.847], [5.041, 6.431, 7.326], [4.912, 1.868, 11.716], [3.737, 4.37, 6.488], [2.921, 6.546, 12.507], [5.783, 1.675, 5.917], [3.136, 2.977, 5.923], [5.974, 4.085, 12.471], [4.432, 2.27, 5.19], [3.369, 9.269, 15.797], [7.929, 3.869, 6.261], [2.787, 4.758, 10.114], [1.461, 0.194, 10.376], [6.676, 9.743, 7.875], [6.801, 7.912, 6.132], [5.627, 1.62, 7.552], [6.175, 0.134, 5.476], [4.423, 7.118, 12.451], [0.434, 5.36, 6.875], [0.163, 8.031, 6.182], [10.245, 8.508, 9.358], [0.674, 9.281, 10.438], [4.15, 4.039, 15.363], [1.966, 7.74, 13.08], [0.928, 6.899, 7.088], [2.892, 5.455, 8.665], [7.207, 5.324, 6.15], [4.543, 0.411, 11.125], [2.747, 4.754, 15.011], [1.563, 3.68, 10.21], [2.774, 5.264, 13.471], [10.054, 1.703, 18.089], [1.07, -0.668, 21.519], [9.814, 7.437, 23.529], [6.276, 5.79, 19.897], [6.32, 7.172, 18.193], [2.817, 0.749, 22.002], [6.577, 5.386, 14.672], [9.998, 0.49, 19.789], [6.318, -0.621, 23.474], [8.125, 6.255, 18.034], [9.815, 5.997, 22.005], [4.441, 0.219, 17.851], [5.912, 7.395, 16.023], [8.129, 4.767, 19.409], [4.565, 7.112, 21.715], [7.949, -0.431, 14.826], [1.157, 9.435, 19.408], [2.809, 8.49, 20.021], [4.566, 8.585, 23.104], [8.077, 4.584, 21.519], [2.816, -0.62, 23.475], [8.063, 7.11, 21.717], [0.306, 2.438, 14.368], [2.754, 0.48, 19.854], [8.093, 1.008, 18.159], [6.312, 7.438, 23.532], [4.566, 1.863, 21.712], [6.318, 4.628, 23.474], [4.566, 3.335, 23.102], [0.92, 4.64, 19.161], [0.822, 8.392, 15.712], [9.819, 4.628, 23.479], [2.816, 4.63, 23.477], [2.817, 7.44, 23.53], [8.077, -0.668, 21.519], [1.068, 4.582, 21.52], [9.818, -0.622, 23.477], [9.996, 7.262, 17.321], [9.535, 3.409, 18.94], [8.066, 1.861, 21.717], [2.832, 5.239, 19.635], [9.604, 8.651, 18.835], [1.384, 2.754, 18.432], [1.066, 7.11, 21.718], [0.466, 5.548, 17.505], [5.372, 9.508, 16.315], [2.815, 6.0, 22.004], [6.314, 5.999, 22.005], [1.066, 8.585, 23.104], [1.414, 3.891, 15.234], [6.626, 3.415, 18.93], [6.958, 9.131, 17.576], [4.571, -0.664, 21.519], [9.818, 2.188, 23.526], [8.067, 8.584, 23.104], [6.314, 2.189, 23.528], [1.069, 1.86, 21.715], [1.069, 3.334, 23.104], [7.971, 9.791, 19.314], [2.818, 2.188, 23.528], [6.312, 8.438, 19.807], [4.682, 4.479, 19.318], [6.315, 0.751, 22.003], [9.872, 5.774, 19.954], [6.227, 0.92, 16.246], [8.07, 3.334, 23.104], [4.44, 9.418, 19.531], [6.192, 0.536, 19.853], [6.057, 1.636, 18.174], [9.818, 0.747, 22.002], [4.567, 4.585, 21.518], [4.218, 2.699, 18.49], [0.239, 7.313, 13.84], [7.111, 2.789, 14.566], [8.627, 10.034, 13.07], [1.414, 7.953, 18.039], [10.295, 9.143, 13.349], [9.541, 1.978, 16.068], [7.868, 1.363, 15.368], [7.353, 7.173, 14.708], [5.064, 5.581, 15.827], [1.483, 0.961, 14.665], [5.17, 5.486, 17.67], [2.778, 1.528, 18.342], [3.066, 6.196, 15.87], [4.41, 8.135, 17.857], [8.492, 4.501, 13.134], [6.348, 8.371, 13.654], [8.868, 7.352, 15.716], [8.461, 7.103, 13.147], [1.651, -0.447, 15.745], [2.771, 7.736, 16.824], [1.334, 0.277, 17.588]]}, "run_times": ["melt and quench of 2 cells with the learned potential PET-MAD, 64 runs (165 atoms): 2,039 to 6,008 s each on 4 vCPUs (AMD EPYC, Intel Xeon).", "r²SCAN relaxation, 128 runs (165 atoms): 120 to 684 s each on 16 vCPUs (AMD EPYC, Intel Xeon).", "HSE06 single point, 4 runs (165 atoms): 611 to 783 s each on 16 vCPUs (AMD EPYC)."]}